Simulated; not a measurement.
{"formula": "InSb", "space_group": "F-43m", "property": "a dopant's or impurity's charge states, levels and formation energy", "of": {"defect": "Te on Sb's site"}, "series": ["Guests on Sb's site in InSb (F-43m)", "Te on Sb's site in different crystals"], "results": {"r²SCAN+rVV10": {"method": {"name": "r²SCAN+rVV10 supercell at one k-point, searched from several starting structures in PBEsol, corrected for its size, and set against HSE06's band edges, with the energies of the states that are stable or nearly so from a larger supercell of 128 atoms at four k-points", "program": "VASP 6.6.1 for the supercells and the alignment of the band edges, and our DFT code for the host's permittivities, gap in HSE06 and competing phases, with our own scripts for the search, the relaxations and the size correction", "known_error": "As it's run here, 16 levels of single donors were 0.12 eV from measured ones on average, or 39% of their mean depth. It gave no value for 4 more, which may be the harder ones. For impurities of all sorts it missed our pass mark in Ge, since it lacked over a fifth of the levels and it often mistook the change from one guest to another: 29 levels were 24% of the gap off on average, and mostly too high. The tests of the method as it's run here weren't blind: the calculation, and our rules for which values count, were refined after results on those cases had been seen, though nothing was fitted to them. With earlier builds and no larger supercell, a blind test missed our pass mark on 20 donors, whose depths were 0.15 eV from measured ones on average (75% of the mean depth). Formation energies were checked only for 8 interstitial 3d metals in Si, and were 0.43 eV (16%) from measured ones on average, and mostly too low.", "formation_energies": "They are VASP's, all lowered by 0.02 eV, which is our DFT code's difference from it on single points at a charge of +1, each with its own elements. That is because VASP's PAW files here are lighter."}, "values": {"host_band_gap_in_HSE06_eV": 0.36, "stable_charges": [1, 0], "transition_levels": [{"charges": "+1/0", "rests_on": "a hydrogen-like model with r²SCAN's band mass", "above_valence_band_eV": 0.36, "below_conduction_band_eV": 0.0, "kind": "shallow donor"}], "formation_energy_with_fermi_level_at_valence_band_top_eV": {"+1": -0.25, "0": 0.11}, "formation_energy_with_fermi_level_in_mid_gap_eV": -0.07, "growth_for_these_energies": {"favours_the_defect": "most", "chemical_potentials_from_elements_at_0_K_eV": {"Te": -0.88, "Sb": -0.41}, "in_equilibrium_with": ["solid InTe (structure by analogy)"]}}, "bader_charges": {"method": "Bader's partition of r²SCAN+rVV10's density in our DFT code, on VASP's structures and spins, in units of e. They are usually much smaller than formal charges.", "by_the_cell's_charge": {"+1": {"guest": -0.65, "atom_that_it_replaces": -0.53, "nearest_neighbours": [{"element": "In", "count": 4, "mean_charge": 0.6, "in_the_perfect_crystal": 0.53}]}}}, "second_code": {"method": "Our DFT code repeated the stable states in r²SCAN+rVV10 as single points on VASP's structures and spins, with its own PAW files and its own energies of the elements. It then searched each for a lower electronic state, with the spin free and the atoms held. The structures, the band edges, any change in a larger supercell and any hydrogen-like estimate are taken from the first calculation, so those aren't checked.", "formation_energy_from_the_elements_in_mid_gap": {"VASP_eV": -0.51, "dft_eV": -0.53, "difference_as_percent": -3.5}, "search_by_charge": {"+1": "It found no state more than 0.05 eV lower."}}}, "HSE06": {"method": {"name": "HSE06 supercell at one k-point, with the atoms relaxed from where r²SCAN+rVV10 left them after a search in PBEsol, and corrected for its size, with r²SCAN+rVV10's changes of energy in a larger supercell of 128 atoms at four k-points", "program": "Our DFT code, after the semilocal runs in VASP 6.6.1, with our own scripts for the search, the relaxations and the size correction", "known_error": "As it's run here, 19 levels of single donors were 0.10 eV from measured ones on average, or 32% of their mean depth. It gave no value for 1 more, which may be the harder ones. For impurities of all sorts it missed our pass mark in Ge, since it lacked over a fifth of the levels and it often mistook the change from one guest to another: 30 levels were 24% of the gap off on average, and mostly too high. The tests of the method as it's run here weren't blind: the calculation, and our rules for which values count, were refined after results on those cases had been seen, though nothing was fitted to them. With an earlier build of VASP, no larger supercell and the atoms held, a blind test missed our pass mark on 20 donors, whose depths were 0.13 eV from measured ones on average (59% of the mean depth)."}, "values": {"host_band_gap_eV": 0.36, "stable_charges": [1, 0], "transition_levels": [{"charges": "+1/0", "rests_on": "a hydrogen-like model with r²SCAN's band mass", "above_valence_band_eV": 0.36, "below_conduction_band_eV": 0.0, "kind": "shallow donor"}]}}, "DD-RSH-CAM": {"method": {"name": "DD-RSH-CAM supercell at one k-point, with the atoms relaxed from where r²SCAN+rVV10 left them after a search in PBEsol, and corrected for its size, with r²SCAN+rVV10's changes of energy in a larger supercell of 128 atoms at four k-points", "program": "Our DFT code, after the semilocal runs in VASP 6.6.1, with our own scripts for the search, the relaxations and the size correction", "known_error": "As it's run here, 20 levels of single donors were 0.15 eV from measured ones on average, or 50% of their mean depth, and mostly too deep. For impurities of all sorts it missed our pass mark in Ge, since it lacked over a fifth of the levels and it often mistook the change from one guest to another: 30 levels were 23% of the gap off on average, and mostly too high. The tests of the method as it's run here weren't blind: the calculation, and our rules for which values count, were refined after results on those cases had been seen, though nothing was fitted to them. With an earlier build of VASP, no larger supercell and the atoms held, a blind test missed our pass mark on 17 donors, whose depths were 0.19 eV from measured ones on average (79% of the mean depth)."}, "values": {"host_band_gap_eV": 0.44, "stable_charges": [1, 0], "transition_levels": [{"charges": "+1/0", "rests_on": "a hydrogen-like model with r²SCAN's band mass", "above_valence_band_eV": 0.44, "below_conduction_band_eV": 0.0, "kind": "shallow donor"}]}}}, "agreement": "The functionals r²SCAN+rVV10, HSE06 and DD-RSH-CAM agree that this defect can turn positive (a donor level), and that it is stable at a charge of +1 and 0. A level counts here however deep it is, and needn't dope the crystal. The one level that can be compared is (+1/0): r²SCAN+rVV10, HSE06 and DD-RSH-CAM make it shallow by the same hydrogen-like model, and differ by under 1% of the gap. These results aren't independent: the hybrids start from r²SCAN+rVV10's structures and spins, or from each other's, and try no other charge, and r²SCAN+rVV10 takes HSE06's band edges.", "formation_energy_from_the_elements_in_mid_gap": {"about": "The guest comes from its element at 0 K, and any atom that it replaces returns to its own, so no compound limits their chemical potentials. The Fermi level is in the middle of HSE06's gap, and each method has its own lowest charge there. The elements have r²SCAN's structures and magnetic orders in each method, but for weak moments and moves worth under 0.05 eV, and any change that r²SCAN found in a larger supercell is added in each. Unless it's noted otherwise, the r²SCAN and rev-vdW-DF2 values are VASP's, shifted by our DFT code's difference from it on single points in r²SCAN. The HSE06 value comes from the same code and supercells as its levels, with no dispersion forces. The rev-vdW-DF2 value comes from single points in VASP on r²SCAN's structures and spins, at each charge within 0.5 eV of the lowest in r²SCAN. HSE06's and rev-vdW-DF2's formation energies haven't been checked against measurements.", "r²SCAN+rVV10": {"program": "VASP, shifted towards our DFT code", "charge": 1, "energy_eV": -0.53}, "HSE06": {"program": "our DFT code", "charge": 1, "energy_eV": -0.51, "by_charge_with_fermi_level_at_valence_band_top_eV": {"+1": -0.69}}, "rev-vdW-DF2": {"program": "VASP, shifted towards our DFT code", "charge": 1, "energy_eV": -0.49}, "agreement": {"on_the_sign": "they agree", "spread_eV": 0.04, "spread_as_percent_of_the_mean_size": 8}}, "explaining_quantities": {"about": "These are for the first supercell, and the charges that came out stable, except those whose energy is only an estimate. Each functional relaxes from the last one's structure, and stops once it's predicted to gain under 8 meV more (16 in r²SCAN, after its first step), so distances may be a few hundredths of an Å off its own minimum, or still the last one's. One k-point can split bonds that should be equal, by as much as 6% for a soft centre in a narrow gap, and so a splitting of that size doesn't show a real distortion. A guest's move off its site may be false too. Orbitals are Kohn–Sham ones at the supercell's one k-point, which misses the band edges, and count from that functional's own valence-band top with no correction for the cell's charge, so they aren't transition levels. The nearest atoms needn't all be bonded.", "host_band_edges_on_r²SCAN+rVV10's_structure_with_the_mean_potentials_aligned": {"r²SCAN+rVV10": {"valence_band_top_eV": 0.0, "conduction_band_bottom_eV": 0.11}, "HSE06": {"valence_band_top_eV": -0.2, "conduction_band_bottom_eV": 0.16}}, "host_static_permittivity_in_HSE06_principal_values": [16.0, 16.0, 16.0], "r²SCAN+rVV10": {"moments_and_shares": "within VASP's atomic spheres", "nearest_atoms_of_the_replaced_atom_Å": {"In": [2.82, 2.82, 2.82, 2.82]}, "by_charge": {"+1": {"no_atom_moved_in_this_functional": true, "nearest_atoms_Å": {"In": [2.92, 2.93, 2.94, 2.95]}, "guest_off_its_site_Å": 0.01, "largest_move_of_a_host_atom_Å": 0.12, "the_cell's_moment_μB": 0, "highest_filled_orbital": {"eV": -0.18, "percent_on_the_guest": 2}, "lowest_empty_orbital": {"eV": 1.09, "percent_on_the_guest": 8}}}}, "HSE06": {"moments_and_shares": "Hirshfeld's and Voronoi's, in our DFT code", "nearest_atoms_of_the_replaced_atom_Å": {"In": [2.82, 2.82, 2.82, 2.82]}, "by_charge": {"+1": {"no_atom_moved_in_this_functional": true, "nearest_atoms_Å": {"In": [2.92, 2.93, 2.94, 2.95]}, "guest_off_its_site_Å": 0.01, "largest_move_of_a_host_atom_Å": 0.12, "the_cell's_moment_μB": 0, "highest_filled_orbital": {"eV": -0.24, "percent_on_the_guest": 1}, "lowest_empty_orbital": {"eV": 1.44, "percent_on_the_guest": 7}}}}, "DD-RSH-CAM": {"moments_and_shares": "Hirshfeld's and Voronoi's, in our DFT code", "nearest_atoms_of_the_replaced_atom_Å": {"In": [2.82, 2.82, 2.82, 2.82]}, "by_charge": {"+1": {"no_atom_moved_in_this_functional": true, "nearest_atoms_Å": {"In": [2.92, 2.93, 2.94, 2.95]}, "guest_off_its_site_Å": 0.01, "largest_move_of_a_host_atom_Å": 0.12, "the_cell's_moment_μB": 0, "highest_filled_orbital": {"eV": -0.22, "percent_on_the_guest": 1}, "lowest_empty_orbital": {"eV": 1.45, "percent_on_the_guest": 7}}}}}, "structure": {"host": {"relaxed_in": "r²SCAN+rVV10", "relaxed_by": "our DFT code", "cell": {"a": 6.521}, "sites": [["In", "4a", 0, 0, 0], ["Sb", "4c", 0.25, 0.25, 0.25]], "starting_structure": "a measured one from the Crystallography Open Database"}, "defect_in_r²SCAN+rVV10": {"supercell_vectors_Å": [[9.781, 0.0, -9.781], [0.0, 9.781, -9.781], [9.781, 9.781, 0.0]], "the_16_nearest_atoms_from_the_guest_by_charge_Å": {"+1": [["In", -1.69, -1.67, -1.7], ["In", 1.7, -1.68, 1.7], ["In", 1.69, 1.72, -1.69], ["In", -1.69, 1.72, 1.69], ["Sb", -3.26, -3.25, 0.02], ["Sb", 3.26, -3.26, -0.02], ["Sb", -0.02, -3.25, 3.27], ["Sb", 0.02, -3.26, -3.27], ["Sb", 3.26, 0.0, -3.27], ["Sb", -3.27, 0.0, 3.26], ["Sb", -3.27, 0.04, -3.27], ["Sb", 3.28, 0.04, 3.27], ["Sb", -3.27, 3.28, -0.03], ["Sb", 0.03, 3.29, 3.27], ["Sb", 3.28, 3.29, 0.03], ["Sb", -0.03, 3.29, -3.28]]}}}, "notes": {"on all the methods": ["Charges from +1 to −1 were calculated, in a supercell of 54 atoms whose images lie 13.8 Å apart. There, at one mean-value k-point, away from Γ, VASP relaxed 16 defect structures with PBEsol, and then, with r²SCAN+rVV10, the best at each charge that the defect held. A relaxation stops, often at its first step in the second functional, once it is predicted to gain under 4 meV more in the first or 8 meV in the second (16 after its first step), and that gain is counted. One that runs out of steps may have up to 50 meV left. The size correction (after Kumagai and Oba) uses a static permittivity of 16.0, from our DFT code's perturbation theory with HSE06. That permittivity may not be converged. Of the structures in PBEsol, 4 began from random distortions, at a charge of +1. Where PBEsol left other forms near the best there, the lowest few were relaxed in r²SCAN+rVV10 too. Last, two in PBEsol began from the best structure of a nearby charge. That stage found no clearly lower state that is counted.", "At a charge of +1, it has 4 In at 2.92 to 2.95 Å, where Sb had 4 In at 2.82 Å.", "At a charge of −1 the extra electrons spread widely from each of the search's usual starting structures that settled in PBEsol, whose conduction band lies too low. So three distorted starting structures were relaxed again at a k-point where that band lies 0.62 eV higher. The lowest structure that kept those electrons localised was relaxed in r²SCAN+rVV10 at the usual k-point, and kept them there too.", "With so narrow a gap in r²SCAN the bands are far from parabolic, so the band mass is rough, and so is a shallow level's depth.", "Only the nearest neighbours are listed, so longer bonds may be left out.", "Every value leaves out spin–orbit coupling.", "The host was relaxed with its symmetry kept. On a coarser k-mesh that both codes took, VASP's gap with the supercell's PAW files differs from our DFT code's in HSE06 by +0.021 eV (+5.8%), and in DD-RSH-CAM by +0.098 eV (+22.5%). The conduction-band bottom is set by our DFT code's gap, so depths below it from VASP's cells would change by as much against VASP's own.", "DD-RSH-CAM's share of exact exchange comes from the electronic permittivity in HSE06, since r²SCAN nearly closes the gap, and wasn't made self-consistent. Fitted to the screening in the random-phase approximation on r²SCAN's bands, its inverse range is 1.12 Å⁻¹.", "Spin–orbit coupling closes the host's gap in r²SCAN, or nearly does, and may invert its bands, so that gap's change may understate how far the edges move.", "The search can still miss a lower structure. In 91 settled defects of a random sample, twelve further random starting structures at each charge that they held lowered the least energy at some Fermi level by over 0.1 eV in 11, in r²SCAN's first supercell. The median of those falls was 0.4 eV (17% of the gap), and the largest 1.9 eV. Counting unstable charges too, 27 of 424 states fell by over 0.1 eV. This record's values include no such further random structures.", "To scale any error here, 0.1 eV is 28% of this crystal's gap in HSE06. The tests and other runs of ours that the methods' notes cite mostly used earlier builds of the programs."], "on r²SCAN+rVV10": ["Aligned by the mean electrostatic potential, HSE06's valence-band top lies 0.20 eV below r²SCAN+rVV10's, and its conduction-band bottom 0.05 eV above r²SCAN+rVV10's, whose gap is 0.11 eV with the supercell's settings. Spin–orbit coupling is left out, and may narrow that gap by up to a few tenths of an eV. Unless it is said below, a deep level stays put while those edges move, so its depth changes by that edge's shift.", "With r²SCAN+rVV10, VASP also relaxed the states that are stable or nearly so in a larger supercell, of 128 atoms whose images lie 18.4 Å apart, and corrected them likewise. That changed their energies by −0.01 eV at +1. In that cell they and the perfect crystal were last relaxed with four k-points in place of one, which by itself changed their energies by up to 0.01 eV. The results include those changes, while the structures are the first cell's. Any other charge takes the change of the nearest one that was repeated. Counting from the valence-band top, the first cell alone gave (+1/0) shallow, under 0.01 eV from the conduction-band bottom by a hydrogen-like model.", "The level (+1/0) is shallow: no deeper state of its electron was found by a search that began in PBEsol, and a hydrogen-like model with a calculated band mass of 0.045 free-electron masses binds it by under 0.01 eV.", "With the Fermi level at the valence-band top, the formation energy is 2.29 eV at a charge of −1. By these runs that charge is never stable, and in a larger cell the defect may not keep it.", "With the Fermi level less than 0.25 eV above the valence-band top its energy is below zero, so it would form until it had pushed the Fermi level back.", "The chemical potentials rest on energies at 0 K in r²SCAN+rVV10, by our DFT code, of the elements, the host and any competing phases, each relaxed within its symmetry and searched for lower magnetic states in small cells. Those phases were picked from lists of known and predicted crystals by earlier calculations and learned potentials' estimates, so one may have been missed. Unmeasured cells that seem to be only the host with a little of the guest weren't counted.", "The formation energy depends only on the difference between the two chemical potentials, and other pairs may give the same."], "on HSE06": ["Our DFT code then relaxed the perfect cell and three of the defect's structures in HSE06, on the same lattice but without dispersion forces. The perfect cell's atoms hardly moved. The valence-band top is the perfect cell's highest level, moved by HSE06's step from its k-point to the true top, and the gap of 0.4 eV is HSE06's by our DFT code. Spin–orbit coupling is left out, and may narrow that gap by up to a few tenths of an eV.", "At each structure's end our DFT code searched for a lower electronic state, with the net spin free. The atoms were held in that search, so it can miss a state that is lower only once they have moved. For the states that count it found none more than 0.03 eV lower.", "With r²SCAN+rVV10, VASP also relaxed the states that are stable or nearly so in a larger supercell, of 128 atoms whose images lie 18.4 Å apart, and corrected them likewise. That changed their energies by −0.01 eV at +1. In that cell they and the perfect crystal were last relaxed with four k-points in place of one, which by itself changed their energies by up to 0.01 eV. HSE06 wasn't run in that cell, and its energies at those charges are given the same changes. Any other charge takes the change of the nearest one that was repeated.", "As the Fermi level rises through the gap, the defect's charge goes from +1 to 0. (+1/0) is shallow: no deeper state of its electron was found, and a hydrogen-like model with a calculated band mass of 0.045 free-electron masses binds it by under 0.01 eV. No negative state was found to be stable in the gap.", "Counting from the valence-band top, the study from r²SCAN+rVV10's energies, in the same gap, has (+1/0) shallow, under 0.01 eV from the conduction-band bottom by a hydrogen-like model.", "The defect's own relaxation in HSE06 gained 0.00 eV at +1, 0.00 eV at 0 and 0.04 eV at −1.", "A shallow level's depth isn't the hybrid's own, since the model takes the mass and permittivity that the study in r²SCAN used."], "on DD-RSH-CAM": ["Our DFT code then relaxed the perfect cell and three of the defect's structures in DD-RSH-CAM, on the same lattice but without dispersion forces. The perfect cell's atoms hardly moved. The valence-band top is the perfect cell's highest level, moved by DD-RSH-CAM's step from its k-point to the true top, and the gap of 0.4 eV is DD-RSH-CAM's by our DFT code. Spin–orbit coupling is left out, and may narrow that gap by up to a few tenths of an eV. DD-RSH-CAM's share of exact exchange falls from 100% at short range to 7% at long range, which is the inverse of the crystal's electronic permittivity, and is half way between at 0.4 Å.", "At each structure's end our DFT code searched for a lower electronic state, with the net spin free. The atoms were held in that search, so it can miss a state that is lower only once they have moved. For the states that count it found none more than 0.03 eV lower.", "With r²SCAN+rVV10, VASP also relaxed the states that are stable or nearly so in a larger supercell, of 128 atoms whose images lie 18.4 Å apart, and corrected them likewise. That changed their energies by −0.01 eV at +1. In that cell they and the perfect crystal were last relaxed with four k-points in place of one, which by itself changed their energies by up to 0.01 eV. DD-RSH-CAM wasn't run in that cell, and its energies at those charges are given the same changes. Any other charge takes the change of the nearest one that was repeated.", "As the Fermi level rises through the gap, the defect's charge goes from +1 to 0. (+1/0) is shallow: no deeper state of its electron was found, and a hydrogen-like model with a calculated band mass of 0.045 free-electron masses binds it by under 0.01 eV. No negative state was found to be stable in the gap.", "Counting from the valence-band top, the study from r²SCAN+rVV10's energies, in HSE06's gap of 0.4 eV, has (+1/0) shallow, under 0.01 eV from the conduction-band bottom by a hydrogen-like model.", "The defect's own relaxation in DD-RSH-CAM gained 0.00 eV at +1, 0.00 eV at 0 and 0.02 eV at −1.", "A shallow level's depth isn't the hybrid's own, since the model takes the mass and permittivity that the study in r²SCAN used."]}, "run_times": ["HSE06 single point, with a search for lower states, in our DFT code (54 atoms): 195 s on 8 vCPUs (AMD EPYC).", "HSE06 relaxation, with a search for lower states, in our DFT code, 4 runs (54 atoms): 96 to 1,967 s each on 8 vCPUs (AMD EPYC, Intel Xeon).", "HSE06 band edges of the host in our DFT code (2 atoms): 6 s on 16 vCPUs (AMD EPYC).", "DD-RSH-CAM single point, with a search for lower states, in our DFT code (54 atoms): 255 s on 8 vCPUs (AMD EPYC).", "DD-RSH-CAM relaxation, with a search for lower states, in our DFT code, 4 runs (54 atoms): 141 to 1,708 s each on 8 vCPUs (AMD EPYC, Intel Xeon).", "DD-RSH-CAM band edges of the host in our DFT code (2 atoms): 6 s on 16 vCPUs (AMD EPYC).", "HSE06 single point of a reference in our DFT code, 2 runs (2 to 3 atoms): 18 to 22 s each on 8 vCPUs (AMD EPYC).", "r²SCAN+rVV10 single point, with a search for lower states, in our DFT code, 2 runs (54 atoms): 46 to 74 s each on 8 vCPUs (AMD EPYC, Intel Xeon).", "r²SCAN+rVV10 single point of a reference in our DFT code, 2 runs (2 to 3 atoms): 5 to 9 s each on 8 vCPUs (Intel Xeon)."]}